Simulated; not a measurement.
{"formula": "FrCuBr2", "space_group": "P4_2/m", "property": "spin–orbit splittings at the band edges", "method": {"name": "r²SCAN with spin–orbit coupling", "program": "dft", "known_error": "In our tests on 11 semiconductors with no atom heavier than tellurium, r²SCAN's split-off energies were typically 5% under the measured ones (in Carrier and Wei, arXiv:cond-mat/0403409), while its gaps are usually too narrow, and its spin splittings have had only one test against measurement (Sakano et al., arXiv:1205.3005)."}, "notes": ["The bands, and so the gap, were made self-consistent with spin–orbit coupling, with no atom moved.", "The crystal has an inversion, which with time reversal keeps every level twofold, so no band's spins are split.", "The remaining notes are on the crystal's structure and ground state.", "Nearly all the compounds of Fr from which the hull is built are copies of like elements' compounds, so a missing competing phase is likelier than usual.", "r²SCAN binds monovalent Cu in halides too weakly against divalent Cu and the metal, by 0.3 to 0.5 eV for each Cu atom in our tests against measurement. So it makes the real CuCl, CuBr and CuI unstable, and halides with less Cu too stable.", "r²SCAN+rVV10 puts Cu's and Ag's filled d levels too high, so such a compound's gap is typically 1 to 2 eV too narrow, and can close."], "caution": "The crystal's structure or ground state is in some doubt; see the notes after the results.", "values": {"r²SCAN_gap_without_the_coupling_eV": 2.21, "r²SCAN_gap_with_the_coupling_eV": 2.2, "valence_top_at": "Γ", "conduction_bottom_at": "Γ", "valence_spin_splitting_meV": 0, "valence_spin_splitting_coefficient_α_eV_Å": 0, "conduction_spin_splitting_meV": 0, "conduction_spin_splitting_coefficient_α_eV_Å": 0}, "structure": {"cell": {"a": 8.196, "c": 5.35}, "sites": [["Fr", "2c", 0, 0.5, 0], ["Cu", "2e", 0, 0, 0.25], ["Br", "4j", 0.2259, 0.1205, 0]], "relaxed_in": "r²SCAN+rVV10", "starting_structure": "a guess, made by putting other elements into another crystal's structure, with its cell estimated from like compounds, by learned potentials and a fit to DFT's volumes"}, "ground_state": {"method": "r²SCAN+rVV10", "program": "dft", "energy_above_hull_meV_per_atom": 75, "magnetic_order": "none"}, "notes_on_the_results": {"notes": ["Without the coupling, neither edge is a threefold level that lies clear of the other bands, so no split-off energy is given.", "The remaining notes are on the crystal's structure and ground state.", "Another structure of this formula, one built by analogy in space group Cmcm, lies 44 meV per atom below the crystal."]}, "run_times": {"this_property": ["r²SCAN single point, 2 runs (8 atoms): 10 s (24 k-points) and 26 s (128 k-points) on 4 vCPUs (Intel Xeon).", "r²SCAN single point with band energies, 3 runs (8 atoms, 24 k-points): from 15 s (bands at 17 k-points) to 30 s (bands at 42 k-points) on 4 vCPUs (Intel Xeon), summing to 68 s.", "r²SCAN+SOC single point with band energies (8 atoms, 24 k-points, with a search for the band edges over many further k-points): 4.8 min on 16 vCPUs (Intel Xeon).", "Together these used 83 vCPU-minutes."]}}